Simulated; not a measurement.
{"formula": "CsTlMn2Br6", "space_group": "C2/c", "property": "magnetic ground state among collinear orders", "method": {"name": "r²SCAN+U+rVV10 (U = 1.7 eV on Mn)", "program": "dft", "known_error": "On oxides and halides with a U in our tests, it told rightly whether a magnet has a net moment or is an antiferromagnet in 158 of 184, missed measured ordered moments by 0.3 μB on average, and gave an order to 10 of 11 that really have none. Its competing phases and elements may have used any of our builds. Put on one zero, their energies agreed within 0.13 meV per atom in nine of ten, but about one magnetic run in fifty ended in another state."}, "notes": ["The moments are spins alone, and a site's is that within a sphere whose radius is about 0.4 of its atom's shortest bond.", "The values with spin–orbit coupling rest on a further run, with no atom moved and the spins started along c. All the others leave it out.", "In our tests on five chlorides and bromides, the gap in r²SCAN with a U was up to 1.5 eV too narrow.", "With spin–orbit coupling a gap in r²SCAN+U+rVV10 is usually too narrow, so it needn't be nearer the real one than the gap without."], "caution": "Some of these results are doubtful; see the notes after them.", "structure": {"cell": {"a": 15.06, "b": 12.754, "c": 7.692, "beta": 107.68}, "sites": [["Cs", "4e", 0, 0.1999, 0.25], ["Tl", "4e", 0, 0.639, 0.25], ["Mn", "8f", 0.2193, 0.0837, 0.7528], ["Br", "8f", 0.1099, 0.4378, 0.1601], ["Br", "8f", 0.1306, 0.034, -0.0195], ["Br", "8f", 0.1852, 0.2699, 0.6749]], "relaxed_in": "r²SCAN+U+rVV10 (U = 1.7 eV on Mn)", "starting_structure": "a calculated one from the Alexandria database"}, "values": {"magnetic_order": "antiferromagnetic", "kind_of_order_is_decided_in_this_method": true, "net_moment_μB_per_formula_unit": 0.0, "site_moments_μB": {"Mn": [4.4, -4.4]}, "with_spin_orbit": {"sizes_of_spin_moments_μB": {"Mn": 4.39}}, "without_it_on_the_same_k_points": {"sizes_of_spin_moments_μB": {"Mn": 4.4}}, "list_of_orders": [{"order": "the ground state's order (spins opposed in all of the Mn–Mn pairs at 4.41 Å, all at 5.58 Å and all at 6.60 Å)", "energy_meV_per_magnetic_atom": -12.5}, {"order": "spins opposed in all of the Mn–Mn pairs at 4.41 Å, all at 5.58 Å and none at 6.60 Å", "energy_meV_per_magnetic_atom": -12.3}, {"order": "spins opposed in all of the Mn–Mn pairs at 4.41 Å, none at 5.58 Å and all at 6.60 Å", "energy_meV_per_magnetic_atom": -12.2}, {"order": "spins opposed in all of the Mn–Mn pairs at 4.41 Å, none at 5.58 Å and none at 6.60 Å", "energy_meV_per_magnetic_atom": -12.2}, {"order": "parallel spins", "energy_meV_per_magnetic_atom": 0}]}, "ground_state": {"method": "r²SCAN+U+rVV10", "program": "dft", "energy_above_hull_meV_per_atom": 96}, "notes_on_the_results": {"notes": ["By their coarse meshes of k-points, the list's energies can be several meV off.", "The crystal's relaxation moved far from the starting structure.", "Spins are opposed in all of the Mn–Mn pairs at 4.40 Å and in all at 5.58 Å. The spins form alternating (1 0 −1) layers, 3.8 Å apart.", "This is the lowest state found from 15 collinear starts. The list's distances and energies, per Mn, are from rougher runs with fewer k-points, on the structure relaxed from parallel spins. With the two compared states relaxed and with the full k-points, this state lies 12.7 meV per Mn below parallel spins. The list leaves out further states, from −6.6 up.", "The ground state's band edges weren't searched for again with spin–orbit coupling, so its gap with that may be too wide."]}}